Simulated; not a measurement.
{"formula": "Hf3ZrS8", "space_group": "R-3m", "property": "point defect", "of": {"defect": "Al on Zr's site"}, "method": {"name": "r²SCAN+rVV10 supercell at one k-point, searched from several starting structures in PBEsol, corrected for its size, and set against HSE06's band edges", "program": "VASP 6.6.1, with our DFT code for the band edges and the permittivity, and pydefect 0.10.1 for the correction", "known_error": "Twenty-four acceptors' levels were 0.26 eV from measured ones on average, and mostly too deep, and localised holes were up to 0.8 eV too deep; formation energies were 0.5 eV off for Schottky and Frenkel pairs, nearly all in halides, and a like calculation of neutral oxygen vacancies was 0.8 eV off."}, "notes": ["Charges from +1 to −1 were calculated, in a supercell of 48 atoms whose images lie 10.3 Å apart. There, at one mean-value k-point, away from Γ, VASP relaxed nine defect structures with PBEsol, and then, with r²SCAN+rVV10, the best at each charge that the defect held. A relaxation stops, often at its first step in the second functional, once it is predicted to gain under 4 meV more in the first or 8 meV in the second, and that gain is counted. One that runs out of steps may have up to 50 meV left. The size correction (after Kumagai and Oba) uses a static permittivity of 5 to 38 by axis.", "The remaining notes are on the crystal's structure and ground state.", "The gap in r²SCAN+rVV10 is typically 20 to 30% too narrow, by our tests."], "caution": "Some of these results are doubtful; see the notes after them.", "values": {"host_band_gap_eV": 1.7, "stable_charges": [1, 0, -1], "transition_levels": [{"charges": "+1/0", "above_valence_band_eV": 0.16, "below_conduction_band_eV": 1.54}, {"charges": "0/-1", "above_valence_band_eV": 0.2, "below_conduction_band_eV": 1.51}], "formation_energy_with_fermi_level_at_valence_band_top_eV": {"+1": 1.5, "0": 1.66, "-1": 1.85}, "formation_energy_with_fermi_level_in_mid_gap_eV": 1.0, "growth_for_these_energies": {"favours_the_defect": "most", "chemical_potentials_from_elements_at_0_K_eV": {"Al": -2.6, "Zr": -4.65}, "in_equilibrium_with": ["the phases into which the crystal would decompose, in its place", "solid ZrS₂ from the Materials Project", "solid Al₂S₃ from the Materials Project", "solid ZrS₃ from the Materials Project"]}, "unpaired_electrons": {"+1": 0, "0": 1, "-1": 0}}, "structure": {"cell": {"a": 7.289, "c": 18.011}, "sites": [["Hf", "9d", 0.5, 0, 0.5], ["Zr", "3b", 0, 0, 0.5], ["S", "6c", 0, 0, 0.2463], ["S", "18h", 0.1653, 0.8347, 0.0868]], "relaxed_in": "r²SCAN+rVV10", "starting_structure": "a calculated one from the Alexandria database"}, "ground_state": {"method": "r²SCAN+rVV10", "program": "our DFT code", "energy_above_hull_meV_per_atom": 8, "magnetic_order": "none"}, "notes_on_the_results": {"notes": ["Aligned by the mean electrostatic potential, HSE06's valence-band top lies 0.31 eV below r²SCAN+rVV10's, and its conduction-band bottom 0.18 eV above r²SCAN+rVV10's, whose gap is 1.21 eV with the supercell's settings. These values leave out spin–orbit coupling, which hardly changes the ground state's gap. Unless it is said below, a deep level stays put while those edges move, so its depth changes by that edge's shift.", "At the level (0/−1) the hole is localised on a pair of S that were 3.44 Å apart, though it is at the point of spreading. Its energy is taken from the orbital that it empties, in the distorted cell with that orbital filled, since r²SCAN would spread it out, and moves with the valence-band top from r²SCAN to HSE06. In our tests holes that spread this far over their neighbours came out 0.2 to 0.3 eV too deep in a cell of the usual size. So this acceptor may really be shallow.", "At a charge of −1, it has 6 S at 2.45 to 2.48 Å, where Zr had 6 S at 2.56 Å. At a charge of +1, it has 6 S at 2.28 to 2.49 Å, where Zr had 6 S at 2.56 Å, and lies 0.5 Å off the site, and 2 S atoms have moved 0.7 Å towards the defect's site, and two S have formed a bond of 2.21 Å. At a charge of 0 the defect has the localised hole. It is shared by two S, which close from 3.44 to 3.14 Å and hold 30% and 27% of its orbital.", "These energies put the crystal 8 meV per atom above its competing phases of other formulas, which is within the functional's error, so it is taken as level with them, which narrows the chemical potentials' range or fixes them.", "The following capture's numbers are only for information, and aren't settled, since the carrier is loosely trapped, and in GaN such a one's emission came out 0.8 eV too low. At a charge of 0 the defect can capture an electron from the conduction-band bottom, which frees 1.51 eV. The atoms then move, by 3.9 amu^½ Å in mass-weighted distance, and give 0.61 eV to phonons, so the emission peaks at 0.90 eV. Of that relaxation, 0.16 eV is the correction for the cell's size, mostly for the ions' polarisation beyond it. The motion and its forces are only those within the cell. By the forces that set off that motion, the phonons' mean energy is 27 meV, and so the Huang–Rhys factor is 22. That makes the band 0.30 eV wide at half its height in the cold, and 0.44 eV at 300 K. The two states' parabolas cross 0.33 eV up, which is the classical barrier to capture without light. Any error in HSE06's gap passes into these energies.", "The charge 0 is stable by only 0.02 eV, which is within this method's error, so it may not be stable at all. This Al has no valence electron left to give once the defect's charge is −1, so at +1 the further holes are on the host's atoms. Only the nearest neighbours are listed, so longer bonds may be left out."]}, "run_times": {"this_property": ["Our DFT code, r²SCAN single point, 2 runs (12 atoms): 9 s (50 k-points) and 12 s (5×5×5 k-mesh) on 4 vCPUs (AMD EPYC).", "Our DFT code, r²SCAN single point with band energies, 2 runs (12 atoms, 50 k-points): 11 s (bands at 11 k-points) and 16 s (bands at 33 k-points) on 4 vCPUs (AMD EPYC).", "Our DFT code, HSE06 single point with band energies (12 atoms, 4×4×4 k-mesh, bands at 1 k-point): 67 s on 16 vCPUs (AMD EPYC).", "Our DFT code, r²SCAN single point with band energies (12 atoms, 4×4×4 k-mesh, bands at 4 k-points): 7 s on 4 vCPUs (AMD EPYC).", "Our DFT code, r²SCAN DFPT Γ-point phonons, permittivity and Born charges with their ground state (12 atoms, 108 k-points, 6×6×6 k-mesh for the density and further k-points of its own for the field's response): 78 s on 16 vCPUs (AMD EPYC).", "pydefect, finite-size charge corrections, 13 runs: 2 to 4 s each on 4 vCPUs (AMD EPYC), summing to 35 s.", "Its runs, timed or not, include those on the perfect crystal, and any on an element, but not those behind its hull of competing phases."]}}